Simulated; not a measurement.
{"formula": "VOCl", "space_group": "Pmmn", "property": "band gap", "method": {"name": "HSE06, without phonons or spin–orbit coupling", "program": "dft", "known_error": "In our tests on seven magnetic oxides of Ti or V, HSE06's gap was 0.9 to 2.2 eV wider than the measured one."}, "notes": ["Whether the gap is direct is judged in the zone of the magnetic cell, which is twice as large as the crystal's primitive cell and folds its bands.", "Excitations within a partly filled d shell can absorb light far below this gap.", "The remaining notes are on the crystal's structure and ground state.", "r²SCAN+U+rVV10 can choose the wrong magnetic order, or give one to a crystal that really has none."], "caution": "The crystal's structure or ground state is in some doubt; see the notes after the results.", "values": {"band_gap_eV": 3.03, "gap_type": "indirect", "least_direct_gap_eV": 3.12, "sizes_of_the_largest_moments_within_atomic_spheres_μB": {"V": 1.52}}, "measured": ["The measured optical gap is about 2.1 eV, at an unstated temperature, by optical absorption, on thin flakes, taken here to be of the form with space group Pmmn (Duan et al., Light: Science & Applications, 2026).", "A measured optical gap includes the effect of vibrations, which usually narrow it, by as much as 1 eV in the widest gaps. The exciton's binding lowers it too, and only some calculations include that. It can lie above a calculated one where the gap is indirect or forbidden, or where it is read from a Tauc plot, which depends on the kind of transition that is assumed.", "Measured: band gap 2.0 eV.", "Measured: band gap 2.0 eV (bulk).", "Measured: band gap 2.1 eV.", "Measured: band gap 2.0 eV (orthorhombic layered oxyhalide (FeOCl type), optical absorption).", "Measured: ordered moment 1.3 μB (for V, 2 K, neutron powder diffraction).", "Measured: ordered moment 1.48 μB (orthorhombic, for V, 4 K)."], "structure": {"origin_choice": 2, "cell": {"a": 3.31, "b": 3.753, "c": 7.917}, "sites": [["V", "2a", 0.25, 0.25, 0.1166], ["O", "2b", 0.25, 0.75, 0.0457], ["Cl", "2b", 0.25, 0.75, 0.6687]], "relaxed_in": "r²SCAN+U+rVV10 (U = 1 eV on V)", "starting_structure": "a measured one from the Crystallography Open Database"}, "ground_state": {"method": "r²SCAN+U+rVV10", "program": "dft", "energy_above_hull_meV_per_atom": 0, "band_gap_eV": 1.56, "magnetic_order": "antiferromagnetic"}, "notes_on_the_results": {"notes": ["The remaining notes are on the crystal's structure and ground state.", "In its magnetic order, a distortion strains the crystal by up to 0.3%, which is averaged out in the structure that is given."]}, "run_times": {"this_property": ["HSE06 single point with band energies (12 atoms, 40 k-points, bands at 8 k-points, spin-polarised): 23 s on 16 vCPUs (AMD EPYC)."]}}